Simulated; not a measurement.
{"formula": "Ta2AlC", "space_group": "P6_3/mmc", "property": "the thermal expansion, the Grüneisen parameter, and the volume and bulk modulus when warm", "method": {"name": "quasi-harmonic phonons, starting from the crystal as relaxed in r²SCAN", "program": "The DFT code; the learned potential PET-OMAD; the learned potential PET-MAD; the learned potential PET-OMat", "settings": {"functional": "r2SCAN", "axes": false}, "run_in": "r²SCAN", "by_quantity": ["bulk modulus: r²SCAN, Reuss's bound at 300 K", "Grüneisen parameter: r²SCAN, quasi-harmonic to first order, at 300 K", "heat capacity: r²SCAN, quasi-harmonic to first order, at constant pressure, with the electrons' part, if any, at 300 K", "linear thermal expansion: r²SCAN, quasi-harmonic to first order, at 300 K; a mean over directions", "mean linear thermal expansion: r²SCAN, quasi-harmonic to first order; a mean over directions"], "in_general": "Phonons at a few wavevectors are calculated with the crystal pulled and pushed, after relaxing it in the chosen functional. Grüneisen's relation gives the expansion, at the volume of 0 K. Further anharmonicity and magnetic disorder are left out. For 50 simple crystals at 300 K, PBEsol and r²SCAN were typically 5–10% off measurement, and one time in ten a quarter off (Adachi, 2009; Corruccini and Gniewek, 1961; others). The DFT code gives the forces and stresses. Our own scripts take the compliance and the phonons by finite differences, and sum over the modes. Learned potentials, on structures that they relaxed, usually guide the choice of wavevectors and swelling.", "caveats": ["Learned potentials only chose its wavevectors and screened its stability.", "This first-order formula was chosen here over the full quasi-harmonic one because it matched measured expansions better, and this crystal may have been among those compared."]}, "structure": {"cell": {"a": 3.075, "c": 13.932}, "sites": [["Ta", "4f", "1/3", "2/3", 0.5904], ["Al", "2c", "1/3", "2/3", 0.25], ["C", "2a", 0, 0, 0]], "relaxed_in": "r²SCAN", "starting_structure": "a calculated one from the Materials Project"}, "values": {"mean_linear_thermal_expansion_at_300_K_by_r²SCAN_in_10⁻⁶/K": 6.0, "mean_linear_thermal_expansion_from_300_to_1000_K_by_r²SCAN_in_10⁻⁶/K": 6.9, "mean_Grüneisen_parameter_at_300_K_by_r²SCAN": 1.54, "thermal_pressure_coefficient_at_300_K_by_r²SCAN_in_MPa/K": 3.65, "Reuss_bulk_modulus_at_300_K_by_r²SCAN_in_GPa": "200.7 (and 206.7 at 0 K without vibrations)", "heat_capacity_at_constant_pressure_at_300_K_by_r²SCAN_in_J/(K·mol_of_atoms)": 20.7, "volume_at_300_K_with_vibrations_by_r²SCAN_in_Å³_per_atom": "14.37 (and 14.26 without them)", "mean_linear_thermal_expansion_at_300_K_in_the_full_quasi-harmonic_approximation_by_r²SCAN_in_10⁻⁶/K": 6.1, "share_of_the_positive_part_of_the_expansion_at_300_K_that_modes_with_a_negative_Grüneisen_parameter_cancel_by_r²SCAN_in_%": 0}, "notes_on_the_results": {"notes": ["Thermal expansion, quasi-harmonic to first order, in the DFT code with r²SCAN. The phonons are frozen waves at 2 special wavevectors, in supercells of up to 32 atoms, with the crystal pulled and pushed by up to 0.8%. The wavevectors were chosen by the learned potentials PET-OMAD and PET-MAD, which give 7.1 and 3.9 × 10⁻⁶/K for the mean coefficient, on structures that the potentials relaxed and DFT didn't. In our tests such a set typically missed a denser one's mean coefficient by 1%, and one time in ten by 4%.", "At 300 K the mean linear coefficient is 6.0 × 10⁻⁶/K. The mean coefficient is 3.1 at 100 K, 5.1 at 200 K, 6.5 at 400 K, 6.8 at 500 K, 7.1 at 700 K, 7.3 at 1000 K and 7.5 at 1300 K, and averages 6.9 from 300 to 1000 K. The modes and the stiffness are kept as at 0 K, so a real crystal's coefficient usually rises further when hot.", "At 300 K the coefficient is the mean Grüneisen parameter, 1.54, times the heat capacity, 2.37 J/(K cm³), over three times the bulk modulus, 203.3 GPa by Reuss's bound, all at the volume that zero-point motion gives at 0 K. The first two multiply to the thermal pressure coefficient, by which the pressure rises at fixed volume: 3.65 MPa/K. The full quasi-harmonic approximation, which lets the crystal soften as it swells and here, as a simplification, takes each frequency as a straight line in the strain, gives 6.1 × 10⁻⁶/K, which is no surer.", "The lowest third of the modes, at 130 cm⁻¹ on average and with 94% of their kinetic energy on Ta, have a Grüneisen parameter of 1.34, and add 2.1 × 10⁻⁶/K to the mean coefficient. For the middle third (208 cm⁻¹, 54% on Ta) those are 1.71 and 2.5, and for the highest (577 cm⁻¹, 74% on C) 1.53 and 1.3. In our test, a finer set of wavevectors typically moved such a parameter by under 0.1, but by up to 0.4, and a frequency by up to 6%. The electrons add 0.1 × 10⁻⁶/K to the mean coefficient. No mode at these wavevectors has a negative Grüneisen parameter.", "Zero-point motion changes the static crystal's volume by +0.44%, and warming to 300 K by a further +0.33%, which makes 14.37 Å³ per atom. That takes the bulk modulus from the static crystal's 206.7 GPa to 200.7. The heat capacity at 300 K is 20.5 J/(K·mol of atoms) at constant volume, and 20.7 at constant pressure. Of each, 0.2 is the electrons'.", "The calculated modes' frequencies follow, in cm⁻¹ at the volume of 0 K, with each one's Grüneisen parameter under an even pressure in brackets. At q = (1/4, 0, 1/2), which stands for 50.0% of the zone: 2 × 97 (1.17), 2 × 98 (1.18), 2 × 133 (1.34), 2 × 134 (1.33), 2 × 151 (1.66), 2 × 187 (1.17), 2 × 192 (2.18), 2 × 251 (1.92), 2 × 351 (2.22), 2 × 623 (1.21), 2 × 650 (1.09), 2 × 663 (1.04). At q = (1/4, 1/4, 1/2), which stands for 50.0% of the zone: 2 × 126 (0.80), 2 × 149 (1.70), 2 × 151 (1.59), 2 × 167 (1.19), 2 × 177 (1.42), 2 × 195 (1.61), 2 × 227 (2.16), 2 × 266 (2.10), 2 × 350 (2.16), 2 × 631 (1.24), 2 × 666 (1.14), 2 × 683 (1.19). Here q is in the reciprocal axes of the conventional cell.", "In DFT the crystal is stable at the wavevectors that were calculated, near the volume that zero-point motion gives it, and hasn't been tested elsewhere. The electrons are smeared by 0.25 eV, which can hide an instability that comes from states near the Fermi level. The crystal is stable throughout the zone in the learned potentials PET-OMAD, PET-MAD and PET-OMat, on structures that the potentials relaxed and DFT didn't. Left out are defects, melting and other changes of phase, and any anharmonicity beyond the modes' shift with strain."], "on_the_method": {"caveats": ["The wavevectors were chosen by the learned potentials PET-OMAD and PET-MAD, which give 7.1 and 3.9 × 10⁻⁶/K for the mean coefficient, on structures that the potentials relaxed and DFT didn't. In our tests such a set typically missed a denser one's mean coefficient by 1%, and one time in ten by 4%.", "For the middle third (208 cm⁻¹, 54% on Ta) those are 1.71 and 2.5, and for the highest (577 cm⁻¹, 74% on C) 1.53 and 1.3. In our test, a finer set of wavevectors typically moved such a parameter by under 0.1, but by up to 0.4, and a frequency by up to 6%."]}}, "run_times": {"this_calculation": ["The learned potential PET-OMAD, relaxation, and quasi-harmonic phonons in supercells (8-atom unit cell): 61 s on 4 vCPUs (Intel Xeon).", "The learned potential PET-MAD, relaxation, and quasi-harmonic phonons in supercells (8-atom unit cell): 63 s on 4 vCPUs (Intel Xeon).", "The learned potential PET-OMat, relaxation, and quasi-harmonic phonons in supercells (8-atom unit cell): 62 s on 4 vCPUs (Intel Xeon).", "r²SCAN single point, 10 runs (8 atoms, 1,024 k-points): 7 to 14 s each on 4 vCPUs (AMD EPYC), summing to 97 s.", "r²SCAN single point, 14 runs (32 atoms): from 18 s to 71 s (both of those: 72 k-points) on 16 vCPUs, summing to 6.1 min.", "Together these used 1.9 vCPU-hours."]}}